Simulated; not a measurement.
{"formula": "K2PrSmS4", "space_group": "P2/m", "property": "band gap", "method": {"name": "HSE06, without phonons or spin–orbit coupling", "program": "our DFT code", "known_error": "In our tests on six semiconductors with 4f electrons in the core, HSE06's gap was narrower than the measured one, mostly an edge of absorption, by 0.35 eV on average and by up to 0.6."}, "notes": ["Real 4f levels can lie within the gap, and absorb light below it.", "Coordinates of k are in the reciprocal axes of the conventional cell.", "The remaining notes are on the crystal's structure and ground state.", "Pr and Sm are calculated as trivalent, with their 4f electrons held in the core, so those moments and levels are left out. Their PAW files are pslibrary's, regenerated with an added f projector that was set by agreement with VASP.", "Sm's empty 4f level may really lie below the conduction band, and narrow the gap."], "structure": {"cell": {"a": 7.204, "b": 4.158, "c": 7.672, "beta": 108.24}, "sites": [["K", "1a", 0, 0, 0], ["K", "1e", 0.5, 0.5, 0], ["Pr", "1f", 0, 0.5, 0.5], ["Sm", "1g", 0.5, 0, 0.5], ["S", "2m", 0.2422, 0, 0.7116], ["S", "2n", 0.2683, 0.5, 0.2907]], "relaxed_in": "r²SCAN+rVV10", "starting_structure": "a calculated one from the Alexandria database"}, "values": {"band_gap_eV": 3.11, "gap_type": "indirect, but nearly direct", "valence_top_at": "Γ", "conduction_bottom_at": "zone-boundary point k = (0.5, 0.5, −0.5)", "least_direct_gap_eV": 3.12, "least_direct_gap_at": "Γ"}, "ground_state": {"method": "r²SCAN+rVV10", "program": "our DFT code", "energy_above_hull_meV_per_atom": 2, "band_gap_eV": 2.52, "magnetic_order_without_4f_moments": "none"}, "run_times": {"this_property": ["Our DFT code, HSE06 single point with band energies (8 atoms, 48 k-points, bands at 4 k-points): 64 s on 16 vCPUs (Intel Xeon)."]}}